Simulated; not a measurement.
{"formula": "Ni3VSe3S", "space_group": "R3m", "property": "magnetic moments under pressure", "method": {"name": "r²SCAN, from cells of slightly less and more volume with the shape and atoms relaxed, at 0 K", "program": "dft", "known_error": "In our tests of r²SCAN on three strongly magnetic metals, the net moment's fall with pressure was within 12% of the measured one in two of them, but three times too small in YFe₂, and in 29 crystals whose d ln m/d ln V was 1 or more, another meta-GGA found no magnetic order in half, and typically differed by a factor of two in the rest."}, "notes": ["The remaining notes are on the crystal's structure and ground state.", "Without a U, r²SCAN can turn an insulating sulfide or selenide with moments into a metal, as r²SCAN did GaV₄S₈ in our tests, though most such metals had no gap in HSE06 either.", "r²SCAN can give a metal moments that are too large, or that the real one lacks, and can choose the wrong order."], "structure": {"cell": {"a": 7.578, "c": 9.413}, "sites": [["Ni", "9b", 0.1626, 0.8374, 0], ["V", "3a", 0, 0, 0.1703], ["Se", "9b", 0.1685, 0.8315, 0.2509], ["S", "3a", 0, 0, 0.9364]], "relaxed_in": "r²SCAN", "starting_structure": "a calculated one from the Open Quantum Materials Database"}, "values": {"log_moment_slope_with_log_volume": 0.84, "hydrostatic_bulk_modulus_GPa": 45.5}, "ground_state": {"method": "r²SCAN", "program": "dft", "energy_above_hull_meV_per_atom": 18, "magnetic_order": "ferromagnetic"}, "notes_on_the_results": {"notes": ["With 2% less and more volume (steps of 0.02 in ln V), and the shape and atoms relaxed, in the same magnetic order, the pressure changes by +0.95 and −0.87 GPa, which is a bulk modulus of 45.5 GPa. Each 1% of volume changes a by 0.30% and c by 0.41%.", "The integral of the spin density's size, which is 0.38 μB per atom, changes by −1.47% when squeezed and by +1.90% when stretched, so d ln m/d ln V is 0.84. The net moment changes by −0.018 and +0.019 μB per formula unit."]}, "run_times": {"this_property": ["r²SCAN relaxation in a fixed cell, 5 runs (8 atoms, 9×9×9 k-mesh, spin-polarised): from 25 s (1 step) to 62 s (4 steps) on 16 vCPUs (AMD EPYC), summing to 3.4 min."]}}